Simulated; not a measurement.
{"series": "Core levels after a step on several surfaces: first Zr(NMe₂)₄ binds at X–H and loses NMe₂ as HNMe₂; and in this step O₃ enters a C–H bond of the grafted group's NMe₂", "what_changes": "the surface", "about": "These values are gathered from the members' own records, and the series may have further members that aren't given here. A pair of members is compared in the methods that have both. The methods disagree on it if two put it in opposite orders, each by more than any stated margin, and it's otherwise too close to tell if one is within that margin. Signs are counted likewise. A percentage is null where the mean size is within the margin. Agreement between methods doesn't show that they're right.", "quantities": [{"quantity": "Zr 3d5/2 binding energy from the clean face's vacuum level, in eV", "methods_and_checks": ["Plane-wave PAW DFT in VASP 6.6.1, as the difference of total energies with and without a core hole, corrected on a surface for the hole's periodic images. Each functional takes the same structure, which r²SCAN+rVV10 in our DFT code relaxed, mostly from a learned potential's proposal. Each element's binding energies are tied to one measured line, so the functionals' agreement on their size shows little, and it's their changes between members that test them. The runs have a frozen core, and on our test molecules r²SCAN's 2p shifts of Al, Si, P and S were on average 6 to 7% larger than all-electron PySCF's, by up to 0.6 eV, and some metals' were off by as large a share or more. A small shift whose initial- and final-state parts nearly cancel can be off by a larger one. A member with unlike atoms of an element gives the sort that its note names. Unless the quantity names an element, that atom can be of another element from one member to the next, as the one that binds comes first. Outside metals each face has its own zero, its vacuum level, so a change of binding energy between faces includes that of their potentials, and spectra wouldn't show it as it stands. Members can differ in their site and coverage, and their own records have the known errors."], "members": [{"member": "hydroxylated monoclinic ZrO₂(-111), with 4.5 bridging OH per nm²", "note": "3d5/2 of Zr in C6H18N3O3Zr, bonded to 3 N, and to 2 O of the surface; its sort is unchecked against measurements", "r²SCAN": 185.41, "HSE06": 185.41, "PBEsol": 185.12}, {"member": "α-cristobalite SiO₂(101) with 4.9 single silanols per nm²", "note": "3d5/2 of Zr in C6H18N3O3Zr, bonded to 3 N, and to 2 O of the surface; its own record has a doubt; its sort is unchecked against measurements", "r²SCAN": 186.45, "HSE06": 186.47, "PBEsol": 186.12}], "agreement": {"margin": 0.1, "all methods": {"on_each_member's_sign": {"agree": 2, "disagree": 0}, "on_each_pair's_order": {"agree": 1, "disagree": 0}}, "HSE06 against r²SCAN": {"on_each_member's_sign": {"agree": 2, "disagree": 0}, "on_each_pair's_order": {"agree": 1, "disagree": 0}, "mean_difference": 0.01, "mean_absolute_difference_as_percent_of_the_mean_size": 0.0, "mean_absolute_difference_in_changes_between_members_as_percent_of_their_mean_size": 1.9}, "PBEsol against r²SCAN": {"on_each_member's_sign": {"agree": 2, "disagree": 0}, "on_each_pair's_order": {"agree": 1, "disagree": 0}, "mean_difference": -0.31, "mean_absolute_difference_as_percent_of_the_mean_size": 0.2, "mean_absolute_difference_in_changes_between_members_as_percent_of_their_mean_size": 3.8}}}, {"quantity": "N 1s binding energy from the clean face's vacuum level, in eV", "methods_and_checks": ["Plane-wave PAW DFT in VASP 6.6.1, as the difference of total energies with and without a core hole, corrected on a surface for the hole's periodic images. Each functional takes the same structure, which r²SCAN+rVV10 in our DFT code relaxed, mostly from a learned potential's proposal. Each element's binding energies are tied to one measured line, so the functionals' agreement on their size shows little, and it's their changes between members that test them. The runs have a frozen core, and on our test molecules r²SCAN's 2p shifts of Al, Si, P and S were on average 6 to 7% larger than all-electron PySCF's, by up to 0.6 eV, and some metals' were off by as large a share or more. A small shift whose initial- and final-state parts nearly cancel can be off by a larger one. A member with unlike atoms of an element gives the sort that its note names. Unless the quantity names an element, that atom can be of another element from one member to the next, as the one that binds comes first. Outside metals each face has its own zero, its vacuum level, so a change of binding energy between faces includes that of their potentials, and spectra wouldn't show it as it stands. Members can differ in their site and coverage, and their own records have the known errors."], "members": [{"member": "hydroxylated monoclinic ZrO₂(-111), with 4.5 bridging OH per nm²", "note": "1s of N in C6H18N3O3Zr, bonded to 2 C and Zr, and to Zr of the surface; its sort is unchecked against measurements", "r²SCAN": 402.78, "HSE06": 402.88, "PBEsol": 402.94}, {"member": "α-cristobalite SiO₂(101) with 4.9 single silanols per nm²", "note": "1s of N in C6H18N3O3Zr, bonded to 2 C and Zr; its own record has a doubt; its sort is unchecked against measurements", "r²SCAN": 403.34, "HSE06": 403.38, "PBEsol": 403.49}], "agreement": {"margin": 0.1, "all methods": {"on_each_member's_sign": {"agree": 2, "disagree": 0}, "on_each_pair's_order": {"agree": 1, "disagree": 0}}, "HSE06 against r²SCAN": {"on_each_member's_sign": {"agree": 2, "disagree": 0}, "on_each_pair's_order": {"agree": 1, "disagree": 0}, "mean_difference": 0.07, "mean_absolute_difference_as_percent_of_the_mean_size": 0.0, "mean_absolute_difference_in_changes_between_members_as_percent_of_their_mean_size": 10.7}, "PBEsol against r²SCAN": {"on_each_member's_sign": {"agree": 2, "disagree": 0}, "on_each_pair's_order": {"agree": 1, "disagree": 0}, "mean_difference": 0.155, "mean_absolute_difference_as_percent_of_the_mean_size": 0.0, "mean_absolute_difference_in_changes_between_members_as_percent_of_their_mean_size": 1.8}}}, {"quantity": "O 1s binding energy from the clean face's vacuum level, in eV", "methods_and_checks": ["Plane-wave PAW DFT in VASP 6.6.1, as the difference of total energies with and without a core hole, corrected on a surface for the hole's periodic images. Each functional takes the same structure, which r²SCAN+rVV10 in our DFT code relaxed, mostly from a learned potential's proposal. Each element's binding energies are tied to one measured line, so the functionals' agreement on their size shows little, and it's their changes between members that test them. The runs have a frozen core, and on our test molecules r²SCAN's 2p shifts of Al, Si, P and S were on average 6 to 7% larger than all-electron PySCF's, by up to 0.6 eV, and some metals' were off by as large a share or more. A small shift whose initial- and final-state parts nearly cancel can be off by a larger one. A member with unlike atoms of an element gives the sort that its note names. Unless the quantity names an element, that atom can be of another element from one member to the next, as the one that binds comes first. Outside metals each face has its own zero, its vacuum level, so a change of binding energy between faces includes that of their potentials, and spectra wouldn't show it as it stands. Members can differ in their site and coverage, and their own records have the known errors."], "members": [{"member": "hydroxylated monoclinic ZrO₂(-111), with 4.5 bridging OH per nm²", "note": "1s of O in C6H18N3O3Zr, bonded to H and O; its own record has a doubt; its sort is unchecked against measurements. Its energy was slow to settle, probably as electrons drifted into a level that the hole pulls down, so every functional's value may include some or all of that transfer.", "r²SCAN": 538.69, "HSE06": 538.96, "PBEsol": 538.71}, {"member": "α-cristobalite SiO₂(101) with 4.9 single silanols per nm²", "note": "1s of O in C6H18N3O3Zr, bonded to O and C; its own record has a doubt; its sort is unchecked against measurements. Its energy was slow to settle, probably as electrons drifted into a level that the hole pulls down, so every functional's value may include some or all of that transfer.", "HSE06": 539.02, "PBEsol": 538.89}]}, {"quantity": "C 1s binding energy from the clean face's vacuum level, in eV", "methods_and_checks": ["Plane-wave PAW DFT in VASP 6.6.1, as the difference of total energies with and without a core hole, corrected on a surface for the hole's periodic images. Each functional takes the same structure, which r²SCAN+rVV10 in our DFT code relaxed, mostly from a learned potential's proposal. Each element's binding energies are tied to one measured line, so the functionals' agreement on their size shows little, and it's their changes between members that test them. The runs have a frozen core, and on our test molecules r²SCAN's 2p shifts of Al, Si, P and S were on average 6 to 7% larger than all-electron PySCF's, by up to 0.6 eV, and some metals' were off by as large a share or more. A small shift whose initial- and final-state parts nearly cancel can be off by a larger one. A member with unlike atoms of an element gives the sort that its note names. Unless the quantity names an element, that atom can be of another element from one member to the next, as the one that binds comes first. Outside metals each face has its own zero, its vacuum level, so a change of binding energy between faces includes that of their potentials, and spectra wouldn't show it as it stands. Members can differ in their site and coverage, and their own records have the known errors."], "members": [{"member": "hydroxylated monoclinic ZrO₂(-111), with 4.5 bridging OH per nm²", "note": "1s of C in C6H18N3O3Zr, bonded to 3 H and N; its sort is unchecked against measurements", "r²SCAN": 290.45, "HSE06": 290.49, "PBEsol": 290.44}, {"member": "α-cristobalite SiO₂(101) with 4.9 single silanols per nm²", "note": "1s of C in C6H18N3O3Zr, bonded to 3 H and N; its own record has a doubt; its sort is unchecked against measurements", "r²SCAN": 290.87, "HSE06": 290.89, "PBEsol": 290.83}], "agreement": {"margin": 0.1, "all methods": {"on_each_member's_sign": {"agree": 2, "disagree": 0}, "on_each_pair's_order": {"agree": 1, "disagree": 0}}, "HSE06 against r²SCAN": {"on_each_member's_sign": {"agree": 2, "disagree": 0}, "on_each_pair's_order": {"agree": 1, "disagree": 0}, "mean_difference": 0.03, "mean_absolute_difference_as_percent_of_the_mean_size": 0.0, "mean_absolute_difference_in_changes_between_members_as_percent_of_their_mean_size": 4.8}, "PBEsol against r²SCAN": {"on_each_member's_sign": {"agree": 2, "disagree": 0}, "on_each_pair's_order": {"agree": 1, "disagree": 0}, "mean_difference": -0.025, "mean_absolute_difference_as_percent_of_the_mean_size": 0.0, "mean_absolute_difference_in_changes_between_members_as_percent_of_their_mean_size": 7.1}}}, {"quantity": "shift from the substrate's own line, of a surface atom that the species has changed, in eV", "methods_and_checks": ["Plane-wave PAW DFT in VASP 6.6.1, as the difference of total energies with and without a core hole, corrected on a surface for the hole's periodic images. Each functional takes the same structure, which r²SCAN+rVV10 in our DFT code relaxed, mostly from a learned potential's proposal. Each element's binding energies are tied to one measured line, so the functionals' agreement on their size shows little, and it's their changes between members that test them. The runs have a frozen core, and on our test molecules r²SCAN's 2p shifts of Al, Si, P and S were on average 6 to 7% larger than all-electron PySCF's, by up to 0.6 eV, and some metals' were off by as large a share or more. A small shift whose initial- and final-state parts nearly cancel can be off by a larger one. A member with unlike atoms of an element gives the sort that its note names. Unless the quantity names an element, that atom can be of another element from one member to the next, as the one that binds comes first. Outside metals each face has its own zero, its vacuum level, so a change of binding energy between faces includes that of their potentials, and spectra wouldn't show it as it stands. Members can differ in their site and coverage, and their own records have the known errors."], "members": [{"member": "hydroxylated monoclinic ZrO₂(-111), with 4.5 bridging OH per nm²", "note": "3d5/2 of surface Zr bonded to 6 O, and to N of the species; its sort is unchecked against measurements", "r²SCAN": -0.07, "HSE06": -0.04, "PBEsol": -0.08}, {"member": "α-cristobalite SiO₂(101) with 4.9 single silanols per nm²", "note": "1s of surface O bonded to Si, and to Zr of the species; its own record has a doubt; its sort is unchecked against measurements", "r²SCAN": -1.62, "HSE06": -1.61, "PBEsol": -1.56}], "agreement": {"margin": 0.1, "all methods": {"on_each_member's_sign": {"agree": 1, "disagree": 0, "too_close_to_tell": 1}, "on_each_pair's_order": {"agree": 1, "disagree": 0}}, "HSE06 against r²SCAN": {"on_each_member's_sign": {"agree": 1, "disagree": 0, "too_close_to_tell": 1}, "on_each_pair's_order": {"agree": 1, "disagree": 0}, "mean_difference": 0.02, "mean_absolute_difference_as_percent_of_the_mean_size": 2.4, "mean_absolute_difference_in_changes_between_members_as_percent_of_their_mean_size": 1.3}, "PBEsol against r²SCAN": {"on_each_member's_sign": {"agree": 1, "disagree": 0, "too_close_to_tell": 1}, "on_each_pair's_order": {"agree": 1, "disagree": 0}, "mean_difference": 0.025, "mean_absolute_difference_as_percent_of_the_mean_size": 4.1, "mean_absolute_difference_in_changes_between_members_as_percent_of_their_mean_size": 4.5}}}]}